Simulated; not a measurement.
{"series": "Binding of C₂O₄²⁻, to give Ce(IV) with n × oxalate, at a net charge of +4 − 2n", "what_changes": "the number of ligands, n", "about": "These values are gathered from the members' own records, and the series may have further members that aren't given here. A pair of members is compared in the methods that have both. The methods disagree on it if two put it in opposite orders, each by more than any stated margin, and it's otherwise too close to tell if one is within that margin. Signs are counted likewise. A percentage is null where the mean size is within the margin. Agreement between methods doesn't show that they're right.", "quantities": [{"quantity": "log₁₀ K of binding, with 12 outer waters", "methods_and_checks": ["Single points in def2-TZVPD and SMD water, with any CCSD(T) in a local approximation (DLPNO) and near its basis limit, on B3LYP-D4's structures and vibrations of the lowest forms that a learned potential proposed, at 25 °C. Any CCSD(T) has ωB97M-V's outer waters. All methods share their arrangements, which scatter by about 6 kJ/mol a solute, so small differences between members may be chance. Against 553 binding constants that were measured, or follow from measured constants, ωB97M-V's values with 12 outer waters were 2.5 powers of ten off on average (50% of their mean size), with a mean error of +1.8. The other methods' average misses were: PBE0-D3(BJ) 3.3, r²SCAN-D4 2.9, CCSD(T) 2.5 (on 131). Between like-charged cases that differ only in the ion or the ligand, the 2741 changes were off by 67% of their measured mean size, and 92% of the 1754 of a power of ten or more had the right sign. Within one oxidation state, the 2708 changes were off by 67% of their measured mean size, and 92% of the 1736 of a power of ten or more had the right sign. The check of ωB97M-V, whose marks were 2 powers of ten, 50% and 85%, was missed."], "members": [{"member": "n = 1", "note": "[Ce(H₂O)₉]⁴⁺ + C₂O₄²⁻ ⇌ [Ce(C₂O₄)(H₂O)₆]²⁺ + 3 H₂O.", "ωB97M-V": 12.6, "PBE0-D3(BJ)": 17.4, "r²SCAN-D4": 15.7}, {"member": "n = 2", "note": "[Ce(C₂O₄)(H₂O)₆]²⁺ + C₂O₄²⁻ ⇌ [Ce(C₂O₄)₂(H₂O)₅] + H₂O.", "ωB97M-V": 8.3, "PBE0-D3(BJ)": 7.5, "r²SCAN-D4": 9.1}], "agreement": {"margin": 0.5, "all methods": {"on_each_member's_sign": {"agree": 2, "disagree": 0}, "on_each_pair's_order": {"agree": 1, "disagree": 0}}, "PBE0-D3(BJ) against ωB97M-V": {"on_each_member's_sign": {"agree": 2, "disagree": 0}, "on_each_pair's_order": {"agree": 1, "disagree": 0}, "mean_difference": 2.0, "mean_absolute_difference_as_percent_of_the_mean_size": 26.8, "mean_absolute_difference_in_changes_between_members_as_percent_of_their_mean_size": 130.2}, "r²SCAN-D4 against ωB97M-V": {"on_each_member's_sign": {"agree": 2, "disagree": 0}, "on_each_pair's_order": {"agree": 1, "disagree": 0}, "mean_difference": 1.95, "mean_absolute_difference_as_percent_of_the_mean_size": 18.7, "mean_absolute_difference_in_changes_between_members_as_percent_of_their_mean_size": 53.5}}}, {"quantity": "log₁₀ K of binding, with no outer waters", "methods_and_checks": ["Single points in def2-TZVPD and SMD water, with any CCSD(T) in a local approximation (DLPNO) and near its basis limit, on B3LYP-D4's structures and vibrations of the lowest forms that a learned potential proposed, at 25 °C. Each species' form was chosen by ωB97M-V, allowing for outer waters, and so needn't be its lowest without them, or in another method. Against 553 binding constants that were measured, or follow from measured constants, ωB97M-V's values with no outer waters were 9.3 powers of ten off on average (185% of their mean size), with a mean error of +9.3. The other methods' average misses were: PBE0-D3(BJ) 10.0, r²SCAN-D4 10.1, LC-ωPBE-D3(BJ) 10.4, CCSD(T) 9.1 (on 188). Between like-charged cases that differ only in the ion or the ligand, the 2741 changes were off by 121% of their measured mean size, and 93% of the 1754 of a power of ten or more had the right sign. Within one oxidation state, the 2708 changes were off by 120% of their measured mean size, and 93% of the 1736 of a power of ten or more had the right sign. The check of ωB97M-V, whose marks were 2 powers of ten, 50% and 85%, was missed."], "members": [{"member": "n = 1", "note": "[Ce(H₂O)₉]⁴⁺ + C₂O₄²⁻ ⇌ [Ce(C₂O₄)(H₂O)₆]²⁺ + 3 H₂O.", "ωB97M-V": 26.8, "PBE0-D3(BJ)": 29.1, "r²SCAN-D4": 28.8, "LC-ωPBE-D3(BJ)": 29.0}, {"member": "n = 2", "note": "[Ce(C₂O₄)(H₂O)₆]²⁺ + C₂O₄²⁻ ⇌ [Ce(C₂O₄)₂(H₂O)₅] + H₂O.", "ωB97M-V": 19.7, "PBE0-D3(BJ)": 18.6, "r²SCAN-D4": 20.6, "LC-ωPBE-D3(BJ)": 18.4}], "agreement": {"margin": 0.5, "all methods": {"on_each_member's_sign": {"agree": 2, "disagree": 0}, "on_each_pair's_order": {"agree": 1, "disagree": 0}}, "PBE0-D3(BJ) against ωB97M-V": {"on_each_member's_sign": {"agree": 2, "disagree": 0}, "on_each_pair's_order": {"agree": 1, "disagree": 0}, "mean_difference": 0.6, "mean_absolute_difference_as_percent_of_the_mean_size": 7.3, "mean_absolute_difference_in_changes_between_members_as_percent_of_their_mean_size": 47.9}, "r²SCAN-D4 against ωB97M-V": {"on_each_member's_sign": {"agree": 2, "disagree": 0}, "on_each_pair's_order": {"agree": 1, "disagree": 0}, "mean_difference": 1.45, "mean_absolute_difference_as_percent_of_the_mean_size": 6.2, "mean_absolute_difference_in_changes_between_members_as_percent_of_their_mean_size": 15.5}, "LC-ωPBE-D3(BJ) against ωB97M-V": {"on_each_member's_sign": {"agree": 2, "disagree": 0}, "on_each_pair's_order": {"agree": 1, "disagree": 0}, "mean_difference": 0.45, "mean_absolute_difference_as_percent_of_the_mean_size": 7.5, "mean_absolute_difference_in_changes_between_members_as_percent_of_their_mean_size": 49.3}}}, {"quantity": "the product's shortest bond from the centre to that ligand, in Å", "methods_and_checks": ["B3LYP-D4 in C-PCM water, with no outer waters. Each species' form was chosen by ωB97M-V, allowing for outer waters, and so needn't be its lowest without them, or in another method."], "members": [{"member": "n = 1", "note": "In [Ce(C₂O₄)(H₂O)₆]²⁺.", "B3LYP-D4": 2.251}, {"member": "n = 2", "note": "In [Ce(C₂O₄)₂(H₂O)₅].", "B3LYP-D4": 2.314}]}]}